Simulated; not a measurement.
{"formula": "Ca2Co2O5", "space_group": "P2/c", "property": "band gap", "method": {"name": "HSE06, without phonons or spin–orbit coupling", "program": "dft", "known_error": "In our tests on 44 magnetic insulators of 3d metals, HSE06 missed the measured gap, mostly an edge of absorption, by 0.7 eV on average, and was usually too wide."}, "notes": ["The least direct gap is taken within one spin.", "Coordinates of k are in the reciprocal axes of the conventional cell.", "The remaining notes are on the crystal's structure and ground state.", "A non-collinear magnetic order, of which none was calculated, may be lower.", "r²SCAN+U can choose the wrong magnetic order, or give one to a crystal that really has none."], "caution": "The crystal's structure or ground state is in some doubt; see the notes after the results.", "structure": {"cell": {"a": 14.811, "b": 5.333, "c": 11.049, "beta": 90.05}, "sites": [["Ca", "4g", 0.1086, 0.0202, 0.2403], ["Ca", "4g", 0.1092, 0.486, 0.0096], ["Ca", "4g", 0.3911, 0.0212, 0.2402], ["Ca", "4g", 0.3916, 0.4874, 0.0098], ["Co", "2a", 0, 0, 0], ["Co", "2d", 0.5, 0, 0], ["Co", "2e", 0, 0.5066, 0.25], ["Co", "2f", 0.5, 0.5104, 0.25], ["Co", "4g", 0.2501, 0.4466, 0.7793], ["Co", "4g", 0.2501, 0.0454, 0.4719], ["O", "4g", 0.0113, 0.2308, 0.8737], ["O", "4g", 0.0159, 0.2701, 0.3774], ["O", "4g", 0.1395, 0.4958, 0.2177], ["O", "4g", 0.1405, 0.0247, 0.0328], ["O", "4g", 0.2497, 0.0881, 0.8093], ["O", "4g", 0.2504, 0.4046, 0.4391], ["O", "4g", 0.3606, 0.4965, 0.2177], ["O", "4g", 0.3599, 0.025, 0.0321], ["O", "4g", 0.4844, 0.2639, 0.3754], ["O", "4g", 0.4888, 0.2317, 0.8726]], "relaxed_in": "r²SCAN+U (U = 2.3 eV on Co)", "starting_structure": "a calculated one from the Materials Project"}, "values": {"band_gap_eV": 2.32, "gap_type": "between opposite spins", "valence_top_at": "zone-boundary point k = (0.5, 0, 0)", "conduction_bottom_at": "Γ", "least_direct_gap_eV": 2.42, "least_direct_gap_at": "Γ", "sizes_of_the_largest_moments_within_atomic_spheres_μB": {"Co": 3.0, "O": 0.17}}, "ground_state": {"method": "r²SCAN+U", "program": "dft", "energy_above_hull_meV_per_atom": 61, "band_gap_eV": 1.06, "magnetic_order": "ferrimagnetic", "kind_of_order_is_decided_in_this_method": false}, "notes_on_the_results": {"notes": ["The valence top is in the spin of the negative moments, and the conduction bottom in the other.", "At their nearest, the two edges' k-points lie 0.21 Å⁻¹ apart.", "The remaining notes are on the crystal's structure and ground state.", "The crystal's structure is within 0.1 Å of space group Pbcm.", "The magnetic order is undecided, since the runs disagree on how the lowest states rank. Its opposed Co moments are equal, as in an antiferromagnet, and it counts as ferrimagnetic only because no symmetry relates their sites."]}, "run_times": {"this_property": ["HSE06 single point with band energies (72 atoms, 6 k-points, bands at 3 k-points, spin-polarised): 2.4 min on 32 vCPUs (AMD EPYC)."]}}